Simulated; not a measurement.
{"formula": "BaI2", "space_group": "P-62m", "property": "Raman spectrum", "method": {"name": "harmonic modes at Γ, from force constants by displacements in r²SCAN+rVV10, and Born charges and Raman tensors by perturbation theory in r²SCAN, with Placzek's formula for a powder's areas at 532 nm and 300 K, off resonance", "program": "The DFT code, with our own scripts for the modes, their symmetries and their areas", "known_error": "In our tests on 40 insulators, half of 110 measured Raman lines were met within 1.4%, and nine in ten within 7%; the line of largest area was the one that is measured strongest in 8 of 10 crystals (whose spectra we took from memory), and no efficiency was set against a measured one."}, "notes": ["Strongest means of largest area. Widths aren't calculated, and a narrow line may stand taller.", "Only a few kinds of bond are examined in naming a mode's motion, so it may also stretch others.", "Stability away from Γ wasn't calculated.", "The values leave out spin–orbit coupling.", "The remaining notes are on the crystal's structure and ground state.", "The gap of a halide in r²SCAN+rVV10 is typically 25 to 35% too narrow, by our tests.", "With spin–orbit coupling a gap in r²SCAN+rVV10 is usually too narrow, so it needn't be nearer the real one than the gap without."], "caution": "Some of these results are doubtful; see the notes after them.", "values": {"lines_allowed_by_symmetry": 10, "strongest_line_cm-1": 61, "strongest_line_percent_of_area": 24, "strongest_line_efficiency_1e-9_per_cm_per_sr": 24, "total_efficiency_1e-9_per_cm_per_sr": 98, "lines": [{"frequency_cm-1": 48, "symmetry": "E′", "area_percent_of_strongest": null, "kinetic_energy_and_motion": "I 90%"}, {"frequency_cm-1": 61, "symmetry": "E″", "area_percent_of_strongest": 100, "kinetic_energy_and_motion": "I 100%"}, {"frequency_cm-1": 63, "symmetry": "A1′", "area_percent_of_strongest": 75, "kinetic_energy_and_motion": "I 100%"}, {"frequency_cm-1": 65, "symmetry": "E′", "area_percent_of_strongest": 56, "kinetic_energy_and_motion": "Ba 56%, I 44%"}, {"frequency_cm-1": 74, "symmetry": "E′", "area_percent_of_strongest": 8, "kinetic_energy_and_motion": "I 76%, Ba 24%"}, {"frequency_cm-1": 76, "symmetry": "E″", "area_percent_of_strongest": 39, "kinetic_energy_and_motion": "I 100%"}, {"frequency_cm-1": 83, "symmetry": "E′", "area_percent_of_strongest": 31, "kinetic_energy_and_motion": "Ba 96%; stretches Ba–I"}, {"frequency_cm-1": 101, "symmetry": "E′", "area_percent_of_strongest": 87, "kinetic_energy_and_motion": "I 61%, Ba 39%; stretches Ba–I"}, {"frequency_cm-1": 107, "symmetry": "E′", "area_percent_of_strongest": 10, "kinetic_energy_and_motion": "I 60%, Ba 40%; stretches Ba–I"}, {"frequency_cm-1": 108, "symmetry": "A1′", "area_percent_of_strongest": 8, "kinetic_energy_and_motion": "I 100%"}], "optical_modes_by_where_symmetry_allows_them": {"Raman": "2A1′ + 2E″", "infrared": "3A2″", "Raman and infrared": "6E′", "neither Raman nor infrared": "A1″ + 2A2′"}, "mean_electronic_permittivity": 4.14}, "structure": {"cell": {"a": 9.151, "c": 5.142}, "sites": [["Ba", "1a", 0, 0, 0], ["Ba", "2d", "1/3", "2/3", 0.5], ["I", "3f", 0.4072, 0, 0], ["I", "3g", 0.7431, 0, 0.5]], "relaxed_in": "r²SCAN+rVV10", "starting_structure": "a calculated one from the Materials Project"}, "ground_state": {"method": "r²SCAN+rVV10", "program": "dft", "energy_above_hull_meV_per_atom": 0, "magnetic_order": "none"}, "notes_on_the_results": {"notes": ["Its lines under 50 cm⁻¹ aren't counted among the strongest, in the shares or in the efficiencies. They lie close to the laser's own line, and their areas go nearly as the inverse square of an unsure frequency. As calculated, and in percent of the strongest line above 50 cm⁻¹, the area is 16 at 48 cm⁻¹.", "The line at 101 cm⁻¹ is 87% as strong as the strongest, so a small error could make them change places.", "For the three strongest lines above 50 cm⁻¹, the sites with at least 15% of the kinetic energy are: I1 (95%) in the E″ line at 61 cm⁻¹; I2 (56%) and Ba2 (36%) in the E′ line at 101 cm⁻¹; I1 (90%) in the A1′ line at 63 cm⁻¹. An element's sites are numbered in the structure's order.", "Polar modes are given at their transverse frequencies, with only the Raman area that is scattered within about 15 cm⁻¹ of those. Their longitudinal and oblique waves scatter at other frequencies, up to 130 cm⁻¹, and are left out of the lines, the total and the shares."]}, "run_times": {"this_property": ["r²SCAN+rVV10 finite-difference Γ-point phonons with their ground state (9 atoms, 45 k-points): 47 s on 16 vCPUs (AMD EPYC).", "r²SCAN DFPT permittivity and Born charges with their ground state (9 atoms, 45 k-points, further k-points of its own for the field's response): 16 s on 16 vCPUs (AMD EPYC).", "r²SCAN DFPT Raman tensors and χ⁽²⁾ with their ground state (9 atoms, 12 k-points, 45-point k-mesh for the density and further k-points of its own for the field's response): 64 s on 16 vCPUs (AMD EPYC).", "Together these used 34 vCPU-minutes."]}}